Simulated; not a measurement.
{"formula": "Sr3CeTh2N6", "space_group": "C2/m", "property": "effective masses", "method": {"name": "r²SCAN without spin–orbit coupling or phonons, as the bare bands' conductivity masses, averaged over each edge's carriers at 300 K", "program": "The DFT code and BoltzTraP2 26.3.1"}, "notes": ["A carrier's mass is the harmonic mean over directions.", "The distance to the next band is the least at one k-point, among the states within 0.1 eV of the edge.", "In reality an actinide's 5f bands are much changed by spin–orbit coupling and by correlation, which are left out, so the figures for any edge that is made of them are only a rough guide.", "Coordinates of k are in the reciprocal axes of the conventional cell.", "The remaining notes are on the crystal's structure and ground state.", "The gap in r²SCAN is typically 20 to 30% too narrow, by our tests.", "With spin–orbit coupling a gap in r²SCAN is usually too narrow, so it needn't be nearer the real one than the gap without."], "caution": "Some of these results are doubtful; see the notes after them.", "values": {"electron_mass_mₑ": 3.4, "electron_masses_by_direction_mₑ": {"at 5° from c": 2.9, "at 5° from the normal to the bc plane": 3.7, "along b": 3.9}, "electron_density_of_states_mass_mₑ": 5.7, "effective_density_of_conduction_states_at_300_K_per_cm3": 3.4e+20, "conduction_bottom_at": "zone-boundary point k = (0, 1, 0)", "distance_to_the_next_conduction_band_eV": 0.01, "hole_mass_mₑ": 1.1, "hole_masses_by_direction_mₑ": {"at 13° from a": 0.91, "along b": 1.1, "at 13° from the normal to the ab plane": 1.4}, "hole_density_of_states_mass_mₑ": 3.1, "effective_density_of_valence_states_at_300_K_per_cm3": 1.3e+20, "valence_top_at": "zone-boundary point k = (0, 1, 0)", "distance_to_the_next_valence_band_eV": 0.01}, "structure": {"cell": {"a": 6.403, "b": 11.091, "c": 6.419, "beta": 109.4}, "sites": [["Sr", "2a", 0, 0, 0], ["Sr", "4g", 0, 0.3355, 0], ["Ce", "2d", 0, 0.5, 0.5], ["Th", "4h", 0, 0.1668, 0.5], ["N", "4i", 0.2404, 0, 0.7093], ["N", "8j", 0.2343, 0.3354, 0.7095]], "relaxed_in": "r²SCAN", "starting_structure": "a calculated one from the Alexandria database"}, "ground_state": {"method": "r²SCAN", "program": "dft", "energy_above_hull_meV_per_atom": 3, "magnetic_order": "none"}, "notes_on_the_results": {"notes": ["HSE06 puts the conduction bottom at zone-boundary point k = (0.5, 0.5, −0.5), so the electrons' masses may differ from these.", "HSE06 puts the valence top at zone-boundary point k = (0.5, 0.5, −0.5), so the holes' masses may differ from these.", "The conduction band may be cerium's 4f, which r²SCAN misplaces."], "on_the_method": {"known_error": "We have no test on bands as narrow as its electrons', whose masses depend strongly on the functional, and whose real carriers often hop as small polarons."}}, "run_times": {"this_property": ["r²SCAN single point with band energies, 5 runs (12 atoms, 36 k-points): from 8 s (bands at 88 k-points) to 16 s (bands at 320 k-points) on 16 vCPUs (AMD EPYC), summing to 62 s.", "BoltzTraP2, band interpolation and Boltzmann transport (12 atoms, 11 bands, 603 irreducible k-points): 14 s on 4 vCPUs (AMD EPYC).", "Together these used 17 vCPU-minutes."]}}